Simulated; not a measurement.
{"formula": "Sr5Si7", "space_group": "P-62m", "property": "optical response and colour of a metal", "method": {"name": "r²SCAN", "program": "dft", "known_error": "In our tests on 21 metals, its reflectance near 633 nm missed the measured one by 4 percentage points in the median, but by 19 to 28 in copper, TiN and AuAl₂, and in an earlier test by 38 in VN."}, "notes": ["The spectrum is that of independent particles, without local fields or spin–orbit coupling. The free electrons' damping isn't calculated, but taken as 0.1 eV. The transitions between bands are smeared by 0.1 eV, and their lifetimes, which would smooth peaks and dips, are left out.", "A reflectance is a flat surface's at normal incidence, and the colour is that of its mirror reflection in daylight. They and ε are means over polarisations. The film is free-standing and has that mean ε, and the sunlight is AM1.5G. The sphere is far smaller than the wavelength, and a value for a range is a mean over photon energy. The dip is the lowest clear local minimum from 390 to 750 nm, and its place is only rough.", "The lowest plasmon is taken as the first energy at which ε₁ rises through zero with an ε₂ under 2, or under 5 if that zero is sharp. The strongest peak of energy loss can lie far higher. Over 8 eV ε₁ often grazes zero, so the plasmon can be many eV wide, and another zero could have counted. Its energy hasn't been tested against measurement."], "caution": "Some of these results are doubtful; see the notes after them.", "structure": {"cell": {"a": 9.282, "c": 4.097}, "sites": [["Sr", "2c", "1/3", "2/3", 0], ["Sr", "3g", 0.2598, 0, 0.5], ["Si", "1a", 0, 0, 0], ["Si", "3f", 0.7381, 0, 0], ["Si", "3g", 0.5949, 0, 0.5]], "relaxed_in": "r²SCAN", "starting_structure": "a calculated one, made by putting other elements into a structure from the Materials Project or the Crystallography Open Database and relaxing it with the learned potential PET-OMat"}, "values": {"unscreened_plasma_energy_of_free_electrons_eV": 2.41, "least_unscreened_plasma_energy_over_polarisations_eV": 0.83, "polarisation_of_plasmon_and_onset": "along c", "lowest_plasmon_eV": 12.9, "interband_onset_eV": null, "reflectance_percent": {"450 nm": 43, "550 nm": 38, "633 nm": 34, "650 nm": 34}, "permittivity_at_633_nm": {"ε1": 8.9, "ε2": 8.5}, "dip_in_reflectance": {"wavelength_nm": 640, "reflectance_percent": 34}, "interband_ε2": {"0.5 eV": 22, "0.75 eV": 17, "1 eV": 12, "1.25 eV": 9.0, "1.5 eV": 11, "2 eV": 8.5, "3 eV": 17, "5 eV": 7.4}, "colour_CIELAB": {"L*": 68, "a*": -3, "b*": -6, "C*": 7}, "sunlight_absorbed_by_an_opaque_piece_percent": 59, "daylight_through_a_10_nm_film_percent": 36, "width_of_hyperbolic_range_eV": 0.13, "absorption_of_a_small_sphere_in_water_um2_per_um3": {"400 to 700 nm": 11, "700 to 1350 nm": 7.2}, "mean_interband_ε2_from_800_to_2500_nm": 14}, "ground_state": {"method": "r²SCAN", "program": "dft", "energy_above_hull_meV_per_atom": 19, "magnetic_order": "none"}, "notes_on_the_results": {"notes": ["The free electrons' plasma energy is 2.41 eV (0.8 across c and 4.0 along c). The plasmon is given for light polarised along c, where the crystal conducts best. That polarisation's ε₁ first rises through zero at 0.94 eV, but with an ε₂ of 8.0 that is too damped to count as a plasmon. The lowest zero that is sharp, or has little loss, is the plasmon at 12.90 eV.", "Up to 8 eV, the mean ε₂ of the transitions between bands has local peaks of 23 at 0.6 eV and 19 at 3.1 eV. For light polarised along c, the ε₂ of the transitions between bands is already over 1 at 0.3 eV, the lowest energy that is looked at, so no onset is given. A clear window, in which it stays under 1 just above the plasmon, is looked for only where the plasmon lies under 5 eV.", "At 633 nm, by axis, ε is 11 + 10i across c and 4.7 + 5.5i along c. Depending on the polarisation, it reflects 38% across c and 25% along c, a contrast of 12 points by the unrounded values.", "Between 0.5 and 5 eV, a small sphere of it in water absorbs with its most prominent peak at 1.67 eV, where its cross-section for each volume is 9.7 μm² per μm³ and ε is 0.51 + 8.2i for the polarisation that absorbs most. By 5 eV that cross-section has risen further, to 74. The sphere's plasmon needs ε₁ near −3.5 and a small ε₂.", "From 0.3 eV, the lowest energy that is looked at, to 0.43 eV the crystal is hyperbolic: ε₁ is negative for one polarisation and positive for another, and in both larger in size than ε₂. The loss matters least at 0.30 eV, where ε is 31 + 23i across c and −144 + 57i along c. Its upper end is set by the positive ε₁, and just beyond it ε is 29 + 29i across c.", "Its free electrons move almost only along one direction. Such a metal often opens a gap by a Peierls distortion, which needs a larger cell or less symmetry than the relaxation allows."]}, "run_times": {"this_property": ["r²SCAN single point with independent-particle optics (12 atoms, 275 k-points, 150 bands, k·p interpolation between the k-points): 93 s on 4 vCPUs (AMD EPYC)."]}}